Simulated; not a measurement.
{"series": "Core levels after adsorption of AlMeCl2 on hydroxylated crystalline oxides", "what_changes": "the oxide", "about": "These values are gathered from the members' own records, and the series may have further members that aren't given here. A pair of members is compared in the methods that have both. The methods disagree on it if two put it in opposite orders, each by more than any stated margin, and it's otherwise too close to tell if one is within that margin. Signs are counted likewise. A percentage is null where the mean size is within the margin. Agreement between methods doesn't show that they're right.", "quantities": [{"quantity": "Al 2p3/2 binding energy from the clean face's vacuum level, in eV", "methods_and_checks": ["Plane-wave PAW DFT in VASP 6.6.1, as the difference of total energies with and without a core hole, corrected on a surface for the hole's periodic images. Each functional takes the same structure, which r²SCAN+rVV10 in our DFT code relaxed, mostly from a learned potential's proposal. Each element's binding energies are tied to one measured line, so the functionals' agreement on their size shows little, and it's their changes between members that test them. The runs have a frozen core, and on our test molecules r²SCAN's 2p shifts of Al, Si, P and S were on average 6 to 7% larger than all-electron PySCF's, by up to 0.6 eV, and some metals' were off by as large a share or more. A small shift whose initial- and final-state parts nearly cancel can be off by a larger one. A member with unlike atoms of an element gives the sort that its note names. Unless the quantity names an element, that atom can be of another element from one member to the next, as the one that binds comes first. Outside metals each face has its own zero, its vacuum level, so a change of binding energy between faces includes that of their potentials, and spectra wouldn't show it as it stands. Members can differ in their site and coverage, and their own records have the known errors."], "members": [{"member": "hydroxylated α-Al₂O₃(0001), with 15.3 bridging OH per nm²", "note": "2p3/2 of Al in AlMeCl2, bonded to C and 2 Cl, and to O of the surface; its sort is unchecked against measurements", "r²SCAN": 78.69, "HSE06": 78.62, "PBEsol": 78.51}, {"member": "α-cristobalite SiO₂(101) with 4.9 single silanols per nm²", "note": "2p3/2 of Al in AlMeCl2, bonded to C and 2 Cl, and to O of the surface; its sort is unchecked against measurements", "r²SCAN": 80.23, "HSE06": 80.19, "PBEsol": 80.03}, {"member": "hydroxylated monoclinic HfO₂(-111), with 2.3 terminal OH and 2.3 bridging OH per nm²", "note": "2p3/2 of Al in AlMeCl2, bonded to C and 2 Cl, and to 2 O of the surface; its sort is unchecked against measurements", "r²SCAN": 79.02, "HSE06": 79.0, "PBEsol": 78.81}], "agreement": {"margin": 0.1, "all methods": {"on_each_member's_sign": {"agree": 3, "disagree": 0}, "on_each_pair's_order": {"agree": 3, "disagree": 0}}, "HSE06 against r²SCAN": {"on_each_member's_sign": {"agree": 3, "disagree": 0}, "on_each_pair's_order": {"agree": 3, "disagree": 0}, "mean_difference": -0.0433, "mean_absolute_difference_as_percent_of_the_mean_size": 0.1, "mean_absolute_difference_in_changes_between_members_as_percent_of_their_mean_size": 3.2}, "PBEsol against r²SCAN": {"on_each_member's_sign": {"agree": 3, "disagree": 0}, "on_each_pair's_order": {"agree": 3, "disagree": 0}, "mean_difference": -0.197, "mean_absolute_difference_as_percent_of_the_mean_size": 0.2, "mean_absolute_difference_in_changes_between_members_as_percent_of_their_mean_size": 1.9}}}, {"quantity": "shift from free AlMeCl2's Al bonded to C and 2 Cl, in eV", "methods_and_checks": ["Plane-wave PAW DFT in VASP 6.6.1, as the difference of total energies with and without a core hole, corrected on a surface for the hole's periodic images. Each functional takes the same structure, which r²SCAN+rVV10 in our DFT code relaxed, mostly from a learned potential's proposal. Each element's binding energies are tied to one measured line, so the functionals' agreement on their size shows little, and it's their changes between members that test them. The runs have a frozen core, and on our test molecules r²SCAN's 2p shifts of Al, Si, P and S were on average 6 to 7% larger than all-electron PySCF's, by up to 0.6 eV, and some metals' were off by as large a share or more. A small shift whose initial- and final-state parts nearly cancel can be off by a larger one. A member with unlike atoms of an element gives the sort that its note names. Unless the quantity names an element, that atom can be of another element from one member to the next, as the one that binds comes first. Outside metals each face has its own zero, its vacuum level, so a change of binding energy between faces includes that of their potentials, and spectra wouldn't show it as it stands. Members can differ in their site and coverage, and their own records have the known errors."], "members": [{"member": "hydroxylated α-Al₂O₃(0001), with 15.3 bridging OH per nm²", "note": "2p3/2 of Al in AlMeCl2, bonded to C and 2 Cl, and to O of the surface; counted from free AlMeCl2's Al bonded to C and 2 Cl; its sort is unchecked against measurements", "r²SCAN": -2.85, "HSE06": -2.92, "PBEsol": -2.87}, {"member": "α-cristobalite SiO₂(101) with 4.9 single silanols per nm²", "note": "2p3/2 of Al in AlMeCl2, bonded to C and 2 Cl, and to O of the surface; counted from free AlMeCl2's Al bonded to C and 2 Cl; its sort is unchecked against measurements", "r²SCAN": -1.32, "HSE06": -1.35, "PBEsol": -1.35}, {"member": "hydroxylated monoclinic HfO₂(-111), with 2.3 terminal OH and 2.3 bridging OH per nm²", "note": "2p3/2 of Al in AlMeCl2, bonded to C and 2 Cl, and to 2 O of the surface; counted from free AlMeCl2's Al bonded to C and 2 Cl; its sort is unchecked against measurements", "r²SCAN": -2.52, "HSE06": -2.53, "PBEsol": -2.58}], "agreement": {"margin": 0.1, "all methods": {"on_each_member's_sign": {"agree": 3, "disagree": 0}, "on_each_pair's_order": {"agree": 3, "disagree": 0}}, "HSE06 against r²SCAN": {"on_each_member's_sign": {"agree": 3, "disagree": 0}, "on_each_pair's_order": {"agree": 3, "disagree": 0}, "mean_difference": -0.0367, "mean_absolute_difference_as_percent_of_the_mean_size": 1.6, "mean_absolute_difference_in_changes_between_members_as_percent_of_their_mean_size": 3.9}, "PBEsol against r²SCAN": {"on_each_member's_sign": {"agree": 3, "disagree": 0}, "on_each_pair's_order": {"agree": 3, "disagree": 0}, "mean_difference": -0.0367, "mean_absolute_difference_as_percent_of_the_mean_size": 1.6, "mean_absolute_difference_in_changes_between_members_as_percent_of_their_mean_size": 2.6}}}, {"quantity": "Cl 2p3/2 binding energy from the clean face's vacuum level, in eV", "methods_and_checks": ["Plane-wave PAW DFT in VASP 6.6.1, as the difference of total energies with and without a core hole, corrected on a surface for the hole's periodic images. Each functional takes the same structure, which r²SCAN+rVV10 in our DFT code relaxed, mostly from a learned potential's proposal. Each element's binding energies are tied to one measured line, so the functionals' agreement on their size shows little, and it's their changes between members that test them. The runs have a frozen core, and on our test molecules r²SCAN's 2p shifts of Al, Si, P and S were on average 6 to 7% larger than all-electron PySCF's, by up to 0.6 eV, and some metals' were off by as large a share or more. A small shift whose initial- and final-state parts nearly cancel can be off by a larger one. A member with unlike atoms of an element gives the sort that its note names. Unless the quantity names an element, that atom can be of another element from one member to the next, as the one that binds comes first. Outside metals each face has its own zero, its vacuum level, so a change of binding energy between faces includes that of their potentials, and spectra wouldn't show it as it stands. Members can differ in their site and coverage, and their own records have the known errors."], "members": [{"member": "hydroxylated α-Al₂O₃(0001), with 15.3 bridging OH per nm²", "note": "2p3/2 of Cl in AlMeCl2, bonded to Al; its sort is unchecked against measurements", "r²SCAN": 203.42, "HSE06": 203.37, "PBEsol": 203.45}, {"member": "α-cristobalite SiO₂(101) with 4.9 single silanols per nm²", "note": "2p3/2 of Cl in AlMeCl2, bonded to Al; its sort is unchecked against measurements", "r²SCAN": 204.81, "HSE06": 204.78, "PBEsol": 204.8}, {"member": "hydroxylated monoclinic HfO₂(-111), with 2.3 terminal OH and 2.3 bridging OH per nm²", "note": "2p3/2 of Cl in AlMeCl2, bonded to Al, and to Hf of the surface; the mean of 1 at 203.75 and 1 at 204.18 in r²SCAN; its sort is unchecked against measurements", "r²SCAN": 203.96, "HSE06": 203.96, "PBEsol": 203.97}], "agreement": {"margin": 0.1, "all methods": {"on_each_member's_sign": {"agree": 3, "disagree": 0}, "on_each_pair's_order": {"agree": 3, "disagree": 0}}, "HSE06 against r²SCAN": {"on_each_member's_sign": {"agree": 3, "disagree": 0}, "on_each_pair's_order": {"agree": 3, "disagree": 0}, "mean_difference": -0.0267, "mean_absolute_difference_as_percent_of_the_mean_size": 0.0, "mean_absolute_difference_in_changes_between_members_as_percent_of_their_mean_size": 3.6}, "PBEsol against r²SCAN": {"on_each_member's_sign": {"agree": 3, "disagree": 0}, "on_each_pair's_order": {"agree": 3, "disagree": 0}, "mean_difference": 0.01, "mean_absolute_difference_as_percent_of_the_mean_size": 0.0, "mean_absolute_difference_in_changes_between_members_as_percent_of_their_mean_size": 2.9}}}, {"quantity": "shift from free AlMeCl2's Cl bonded to Al, in eV", "methods_and_checks": ["Plane-wave PAW DFT in VASP 6.6.1, as the difference of total energies with and without a core hole, corrected on a surface for the hole's periodic images. Each functional takes the same structure, which r²SCAN+rVV10 in our DFT code relaxed, mostly from a learned potential's proposal. Each element's binding energies are tied to one measured line, so the functionals' agreement on their size shows little, and it's their changes between members that test them. The runs have a frozen core, and on our test molecules r²SCAN's 2p shifts of Al, Si, P and S were on average 6 to 7% larger than all-electron PySCF's, by up to 0.6 eV, and some metals' were off by as large a share or more. A small shift whose initial- and final-state parts nearly cancel can be off by a larger one. A member with unlike atoms of an element gives the sort that its note names. Unless the quantity names an element, that atom can be of another element from one member to the next, as the one that binds comes first. Outside metals each face has its own zero, its vacuum level, so a change of binding energy between faces includes that of their potentials, and spectra wouldn't show it as it stands. Members can differ in their site and coverage, and their own records have the known errors."], "members": [{"member": "hydroxylated α-Al₂O₃(0001), with 15.3 bridging OH per nm²", "note": "2p3/2 of Cl in AlMeCl2, bonded to Al; counted from free AlMeCl2's Cl bonded to Al; its sort is unchecked against measurements", "r²SCAN": -2.48, "HSE06": -2.51, "PBEsol": -2.45}, {"member": "α-cristobalite SiO₂(101) with 4.9 single silanols per nm²", "note": "2p3/2 of Cl in AlMeCl2, bonded to Al; counted from free AlMeCl2's Cl bonded to Al; its sort is unchecked against measurements", "r²SCAN": -1.09, "HSE06": -1.1, "PBEsol": -1.11}, {"member": "hydroxylated monoclinic HfO₂(-111), with 2.3 terminal OH and 2.3 bridging OH per nm²", "note": "2p3/2 of Cl in AlMeCl2, bonded to Al, and to Hf of the surface; the mean of 1 at -2.16 and 1 at -1.71 in r²SCAN; counted from free AlMeCl2's Cl bonded to Al; its sort is unchecked against measurements", "r²SCAN": -1.93, "HSE06": -1.92, "PBEsol": -1.94}], "agreement": {"margin": 0.1, "all methods": {"on_each_member's_sign": {"agree": 3, "disagree": 0}, "on_each_pair's_order": {"agree": 3, "disagree": 0}}, "HSE06 against r²SCAN": {"on_each_member's_sign": {"agree": 3, "disagree": 0}, "on_each_pair's_order": {"agree": 3, "disagree": 0}, "mean_difference": -0.01, "mean_absolute_difference_as_percent_of_the_mean_size": 0.9, "mean_absolute_difference_in_changes_between_members_as_percent_of_their_mean_size": 2.9}, "PBEsol against r²SCAN": {"on_each_member's_sign": {"agree": 3, "disagree": 0}, "on_each_pair's_order": {"agree": 3, "disagree": 0}, "mean_difference": 0.0, "mean_absolute_difference_as_percent_of_the_mean_size": 1.1, "mean_absolute_difference_in_changes_between_members_as_percent_of_their_mean_size": 3.6}}}, {"quantity": "C 1s binding energy from the clean face's vacuum level, in eV", "methods_and_checks": ["Plane-wave PAW DFT in VASP 6.6.1, as the difference of total energies with and without a core hole, corrected on a surface for the hole's periodic images. Each functional takes the same structure, which r²SCAN+rVV10 in our DFT code relaxed, mostly from a learned potential's proposal. Each element's binding energies are tied to one measured line, so the functionals' agreement on their size shows little, and it's their changes between members that test them. The runs have a frozen core, and on our test molecules r²SCAN's 2p shifts of Al, Si, P and S were on average 6 to 7% larger than all-electron PySCF's, by up to 0.6 eV, and some metals' were off by as large a share or more. A small shift whose initial- and final-state parts nearly cancel can be off by a larger one. A member with unlike atoms of an element gives the sort that its note names. Unless the quantity names an element, that atom can be of another element from one member to the next, as the one that binds comes first. Outside metals each face has its own zero, its vacuum level, so a change of binding energy between faces includes that of their potentials, and spectra wouldn't show it as it stands. Members can differ in their site and coverage, and their own records have the known errors."], "members": [{"member": "hydroxylated α-Al₂O₃(0001), with 15.3 bridging OH per nm²", "note": "1s of C in AlMeCl2, bonded to 3 H and Al; its sort is unchecked against measurements", "r²SCAN": 287.77, "HSE06": 287.79, "PBEsol": 287.88}, {"member": "α-cristobalite SiO₂(101) with 4.9 single silanols per nm²", "note": "1s of C in AlMeCl2, bonded to 3 H and Al; its sort is unchecked against measurements", "r²SCAN": 289.0, "HSE06": 289.05, "PBEsol": 289.1}, {"member": "hydroxylated monoclinic HfO₂(-111), with 2.3 terminal OH and 2.3 bridging OH per nm²", "note": "1s of C in AlMeCl2, bonded to 3 H and Al; its sort is unchecked against measurements", "r²SCAN": 287.77, "HSE06": 287.83, "PBEsol": 287.91}], "agreement": {"margin": 0.1, "all methods": {"on_each_member's_sign": {"agree": 3, "disagree": 0}, "on_each_pair's_order": {"agree": 2, "disagree": 0, "too_close_to_tell": 1}}, "HSE06 against r²SCAN": {"on_each_member's_sign": {"agree": 3, "disagree": 0}, "on_each_pair's_order": {"agree": 2, "disagree": 0, "too_close_to_tell": 1}, "mean_difference": 0.0433, "mean_absolute_difference_as_percent_of_the_mean_size": 0.0, "mean_absolute_difference_in_changes_between_members_as_percent_of_their_mean_size": 3.3}, "PBEsol against r²SCAN": {"on_each_member's_sign": {"agree": 3, "disagree": 0}, "on_each_pair's_order": {"agree": 2, "disagree": 0, "too_close_to_tell": 1}, "mean_difference": 0.117, "mean_absolute_difference_as_percent_of_the_mean_size": 0.0, "mean_absolute_difference_in_changes_between_members_as_percent_of_their_mean_size": 3.3}}}, {"quantity": "shift from free AlMeCl2's C bonded to 3 H and Al, in eV", "methods_and_checks": ["Plane-wave PAW DFT in VASP 6.6.1, as the difference of total energies with and without a core hole, corrected on a surface for the hole's periodic images. Each functional takes the same structure, which r²SCAN+rVV10 in our DFT code relaxed, mostly from a learned potential's proposal. Each element's binding energies are tied to one measured line, so the functionals' agreement on their size shows little, and it's their changes between members that test them. The runs have a frozen core, and on our test molecules r²SCAN's 2p shifts of Al, Si, P and S were on average 6 to 7% larger than all-electron PySCF's, by up to 0.6 eV, and some metals' were off by as large a share or more. A small shift whose initial- and final-state parts nearly cancel can be off by a larger one. A member with unlike atoms of an element gives the sort that its note names. Unless the quantity names an element, that atom can be of another element from one member to the next, as the one that binds comes first. Outside metals each face has its own zero, its vacuum level, so a change of binding energy between faces includes that of their potentials, and spectra wouldn't show it as it stands. Members can differ in their site and coverage, and their own records have the known errors."], "members": [{"member": "hydroxylated α-Al₂O₃(0001), with 15.3 bridging OH per nm²", "note": "1s of C in AlMeCl2, bonded to 3 H and Al; counted from free AlMeCl2's C bonded to 3 H and Al; its sort is unchecked against measurements", "r²SCAN": -2.6, "HSE06": -2.63, "PBEsol": -2.59}, {"member": "α-cristobalite SiO₂(101) with 4.9 single silanols per nm²", "note": "1s of C in AlMeCl2, bonded to 3 H and Al; counted from free AlMeCl2's C bonded to 3 H and Al; its sort is unchecked against measurements", "r²SCAN": -1.37, "HSE06": -1.37, "PBEsol": -1.37}, {"member": "hydroxylated monoclinic HfO₂(-111), with 2.3 terminal OH and 2.3 bridging OH per nm²", "note": "1s of C in AlMeCl2, bonded to 3 H and Al; counted from free AlMeCl2's C bonded to 3 H and Al; its sort is unchecked against measurements", "r²SCAN": -2.6, "HSE06": -2.59, "PBEsol": -2.56}], "agreement": {"margin": 0.1, "all methods": {"on_each_member's_sign": {"agree": 3, "disagree": 0}, "on_each_pair's_order": {"agree": 2, "disagree": 0, "too_close_to_tell": 1}}, "HSE06 against r²SCAN": {"on_each_member's_sign": {"agree": 3, "disagree": 0}, "on_each_pair's_order": {"agree": 2, "disagree": 0, "too_close_to_tell": 1}, "mean_difference": -0.00667, "mean_absolute_difference_as_percent_of_the_mean_size": 0.6, "mean_absolute_difference_in_changes_between_members_as_percent_of_their_mean_size": 3.3}, "PBEsol against r²SCAN": {"on_each_member's_sign": {"agree": 3, "disagree": 0}, "on_each_pair's_order": {"agree": 2, "disagree": 0, "too_close_to_tell": 1}, "mean_difference": 0.0167, "mean_absolute_difference_as_percent_of_the_mean_size": 0.8, "mean_absolute_difference_in_changes_between_members_as_percent_of_their_mean_size": 3.3}}}, {"quantity": "shift from the substrate's own line, of a surface atom that the species has changed, in eV", "methods_and_checks": ["Plane-wave PAW DFT in VASP 6.6.1, as the difference of total energies with and without a core hole, corrected on a surface for the hole's periodic images. Each functional takes the same structure, which r²SCAN+rVV10 in our DFT code relaxed, mostly from a learned potential's proposal. Each element's binding energies are tied to one measured line, so the functionals' agreement on their size shows little, and it's their changes between members that test them. The runs have a frozen core, and on our test molecules r²SCAN's 2p shifts of Al, Si, P and S were on average 6 to 7% larger than all-electron PySCF's, by up to 0.6 eV, and some metals' were off by as large a share or more. A small shift whose initial- and final-state parts nearly cancel can be off by a larger one. A member with unlike atoms of an element gives the sort that its note names. Unless the quantity names an element, that atom can be of another element from one member to the next, as the one that binds comes first. Outside metals each face has its own zero, its vacuum level, so a change of binding energy between faces includes that of their potentials, and spectra wouldn't show it as it stands. Members can differ in their site and coverage, and their own records have the known errors."], "members": [{"member": "hydroxylated α-Al₂O₃(0001), with 15.3 bridging OH per nm²", "note": "1s of surface O bonded to H and Al, and to Al of the species; its sort is unchecked against measurements", "r²SCAN": 2.41, "HSE06": 2.42, "PBEsol": 2.24}, {"member": "α-cristobalite SiO₂(101) with 4.9 single silanols per nm²", "note": "1s of surface O bonded to H and Si, and to Al of the species; its sort is unchecked against measurements", "r²SCAN": 1.89, "HSE06": 1.9, "PBEsol": 1.79}, {"member": "hydroxylated monoclinic HfO₂(-111), with 2.3 terminal OH and 2.3 bridging OH per nm²", "note": "4f7/2 of surface Hf bonded to 6 O, and to Cl of the species; its sort is unchecked against measurements", "r²SCAN": 0.17, "HSE06": 0.18, "PBEsol": 0.15}], "agreement": {"margin": 0.1, "all methods": {"on_each_member's_sign": {"agree": 3, "disagree": 0}, "on_each_pair's_order": {"agree": 3, "disagree": 0}}, "HSE06 against r²SCAN": {"on_each_member's_sign": {"agree": 3, "disagree": 0}, "on_each_pair's_order": {"agree": 3, "disagree": 0}, "mean_difference": 0.01, "mean_absolute_difference_as_percent_of_the_mean_size": 0.7, "mean_absolute_difference_in_changes_between_members_as_percent_of_their_mean_size": 0.0}, "PBEsol against r²SCAN": {"on_each_member's_sign": {"agree": 3, "disagree": 0}, "on_each_pair's_order": {"agree": 3, "disagree": 0}, "mean_difference": -0.0967, "mean_absolute_difference_as_percent_of_the_mean_size": 6.5, "mean_absolute_difference_in_changes_between_members_as_percent_of_their_mean_size": 6.7}}}]}